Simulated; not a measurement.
{"series": "Capture at the levels of Ge_Ga–v_Ga in wurtzite GaN", "what_changes": "the charge", "about": "These values are gathered from the members' own records, and the series may have further members that aren't given here. A pair of members is compared in the methods that have both. The methods disagree on it if two put it in opposite orders, each by more than any stated margin, and it's otherwise too close to tell if one is within that margin. Signs are counted likewise. A percentage is null where the mean size is within the margin. Agreement between methods doesn't show that they're right.", "quantities": [{"quantity": "the level above the valence band, in eV", "methods_and_checks": ["DFT, in supercells of 120 to 224 sites, with the screened hybrid HSE06, r²SCAN with 1/ε∞ of exact exchange (DD-r²SCAN), the middle-range hybrid HISS and plain r²SCAN. Each has its own band edges and its own curves, along the line between the two charges' minima. A small v is a vacancy. HSE06's levels passed their lab check, missing 55 measured ones, mostly in Si, Ge and GaN, by 0.13 eV on average (10% of the gap), while HISS's and r²SCAN's failed it. HSE06's differences within a host missed by 0.14 eV, nearly their own mean size, its only three in oxides were about 0.4 eV too shallow, and no gate oxide or silicon nitride was checked."], "members": [{"member": "(+1/0)", "note": "Its own record has further notes.", "HSE06": 0.97, "DD-r²SCAN": 1.27, "HISS": 1.43, "r²SCAN": 0.44}, {"member": "(0/-1)", "note": "Its own record has further notes.", "HSE06": 1.46, "DD-r²SCAN": 1.76, "HISS": 1.89}, {"member": "(-1/-2)", "HSE06": 1.89, "DD-r²SCAN": 2.18, "HISS": 2.31, "r²SCAN": 1.42}]}, {"quantity": "the mean of the two charges' relaxation energies, in eV", "methods_and_checks": ["DFT, in supercells of 120 to 224 sites, with the screened hybrid HSE06, r²SCAN with 1/ε∞ of exact exchange (DD-r²SCAN), the middle-range hybrid HISS and plain r²SCAN. Each has its own band edges and its own curves, along the line between the two charges' minima. A small v is a vacancy. These missed their lab check: 20 in HSE06, mostly in GaN, were too large by 0.17 eV on average (53% of their mean), as an offset and not a factor, though changes within a host were good to 28%."], "members": [{"member": "(+1/0)", "note": "Its own record has further notes.", "HSE06": 0.53, "DD-r²SCAN": 0.6, "r²SCAN": 0.34}, {"member": "(0/-1)", "note": "Its own record has further notes.", "HSE06": 0.55, "DD-r²SCAN": 0.61, "r²SCAN": 0.37}, {"member": "(-1/-2)", "HSE06": 0.61, "DD-r²SCAN": 0.65, "HISS": 0.73, "r²SCAN": 0.43}]}, {"quantity": "the classical barrier to capturing an electron, in eV, where the level is in the gap and the curves give one under 2.5", "methods_and_checks": ["DFT, in supercells of 120 to 224 sites, with the screened hybrid HSE06, r²SCAN with 1/ε∞ of exact exchange (DD-r²SCAN), the middle-range hybrid HISS and plain r²SCAN. Each has its own band edges and its own curves, along the line between the two charges' minima. A small v is a vacancy. These missed their lab check: half of 16 in HSE06 were 0.12 to 2.3 eV where the measured activation energy is under 0.09, so a high one doesn't show that the real capture is slow."], "members": [{"member": "(+1/0)", "note": "Its own record has further notes. HSE06's is not found, as the level stops moving. HISS's rests on an extended curve. In HSE06 the carrier moves to other atoms on the way to the conduction band, and the curves follow it."}, {"member": "(0/-1)", "note": "Its own record has further notes. HSE06's, DD-r²SCAN's, HISS's and r²SCAN's rest on an extended curve."}, {"member": "(-1/-2)", "r²SCAN": 0.07}]}, {"quantity": "the classical barrier to capturing a hole, in eV, where the level is in the gap and the curves give one under 2.5", "methods_and_checks": ["DFT, in supercells of 120 to 224 sites, with the screened hybrid HSE06, r²SCAN with 1/ε∞ of exact exchange (DD-r²SCAN), the middle-range hybrid HISS and plain r²SCAN. Each has its own band edges and its own curves, along the line between the two charges' minima. A small v is a vacancy. These missed their lab check: half of 16 in HSE06 were 0.12 to 2.3 eV where the measured activation energy is under 0.09, so a high one doesn't show that the real capture is slow."], "members": [{"member": "(+1/0)", "note": "Its own record has further notes. HSE06's, DD-r²SCAN's and r²SCAN's rest on an extended curve.", "HSE06": 0.08, "r²SCAN": 0.01}, {"member": "(0/-1)", "note": "Its own record has further notes. HSE06's is not found, as the level stops moving. DD-r²SCAN's and HISS's rest on an extended curve. In HSE06 the carrier moves to other atoms on the way to the valence band, and the curves follow it."}, {"member": "(-1/-2)", "note": "HSE06's, DD-r²SCAN's, HISS's and r²SCAN's rest on an extended curve."}]}]}